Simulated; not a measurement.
{"formula": "K2Tl2P2S6", "space_group": "C2/m", "property": "Bader charges", "method": {"name": "r²SCAN+rVV10, with Bader's analysis of the density", "program": "our DFT code", "known_error": "In our tests on over 100 crystals, our DFT code's and VASP's mean charges of an element differed by 0.01 e in the median, and by about 0.3 e at most, in perchlorates, where our DFT code's match a calculation with all the electrons."}, "notes": ["Sites are numbered by element in the order of the structure's list, and are given only where an element's atoms differ by 0.05 e or more.", "A Bader charge is not an oxidation state: in a salt it's usually smaller, and in an alloy it also counts how the atoms share the space.", "Our own script averages the atoms' charges, and gives any maximum of the density on a bond between two like atoms of a non-metal or metalloid to those atoms.", "The values leave out spin–orbit coupling.", "The remaining notes are on the crystal's structure and ground state.", "The gap in r²SCAN+rVV10 is typically 20 to 30% too narrow, by our tests.", "With spin–orbit coupling a gap in r²SCAN+rVV10 is usually too narrow, so it needn't be nearer the real one than the gap without."], "structure": {"cell": {"a": 11.005, "b": 7.781, "c": 8.027, "beta": 109.02}, "sites": [["K", "4i", 0.1356, 0, 0.4091], ["Tl", "4g", 0, 0.2319, 0], ["P", "4i", 0.4551, 0, 0.351], ["S", "4i", 0.3903, 0, 0.7377], ["S", "8j", 0.1502, 0.2834, 0.7173]], "relaxed_in": "r²SCAN+rVV10", "starting_structure": "a calculated one from the Alexandria database"}, "values": {"mean_charges_e": {"K": 0.83, "Tl": 0.57, "P": 1.36, "S": -0.92}, "charges_of_unlike_sites_e": {"S1": -0.87, "S2": -0.95}, "mean_basin_volumes_Å3": {"K": 21.3, "Tl": 32.6, "P": 11.0, "S": 32.0}}, "ground_state": {"method": "r²SCAN+rVV10", "program": "our DFT code", "energy_above_hull_meV_per_atom": 47, "magnetic_order": "none"}, "run_times": {"this_property": ["Our DFT code, r²SCAN+rVV10 single point with Bader charges (12 atoms, 144 k-points): 12 s on 16 vCPUs (Intel Xeon)."]}}